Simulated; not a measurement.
{"title": "A matched pair for the selective deposition of TiO₂: TiCl₄, with no inhibitor, on W(110) and on TiO₂", "precursor": "TiCl₄ [titanium tetrachloride]", "series": ["Selective deposition: TiCl₄ [titanium tetrachloride], with no inhibitor, on two surfaces. The first is each member in turn, and the second is amorphous TiO₂ with 4.1 OH per nm²"], "method": "Plane-wave PAW DFT, on periodic slabs. Learned potentials quenched any glass and proposed the poses and paths, and r²SCAN+rVV10 refined the lowest, so it gives the structures, bond lengths and charges. The other functionals' energies are single points on those structures, with hybrids only where the slab has a gap. A lower pose or path may exist, and only a few sorts of first reaction were searched.", "known_errors": "Such calculations failed our test of whether they predict a measured selectivity. A kinetic rule, which we fixed beforehand, turned their energies into a call of growth on one surface, on the other, or with no selectivity. It was right for 22 of 50 published cases (44%), where always saying “no selectivity” is right for 25. Of the 25 selective cases it got 6 and had 3 backwards, and it called 9 of the other 25 selective. Where all the functionals agreed it was right for 19 of 38. On 24 further cases it got 11, as does that same guess. This tests the slabs, the energies and that rule together, and says nothing of any one energy's accuracy. The simpler comparisons of rates that are given here weren't tested themselves, and neither they nor the methods' agreement should be read as a forecast of whether or where a film grows. Each surface is one small, ideal patch, which is taken to stay as it is. A rate is that of the most reactive site that was found, however scarce, so a face with few such sites can seem as reactive as one with many. Steps, grain boundaries, dirt, later reactions, the precursor's decomposition in the gas and the growth of nuclei are left out, so a ratio of first steps' rates isn't a film's selectivity. This method's transition states missed our check against measurements: r²SCAN+rVV10 put 18 of 19, mostly of small molecules on silicon and metals, lower against the gas than experiments do, and was off by 0.38 eV on average (76% of their mean size, or 3.7 decades in a rate at 250 °C), and rev-vdW-DF2 by 0.30 eV (59%). A second check judged r²SCAN+rVV10's mean errors by pass marks that we fixed beforehand. Its measurements are mostly of small molecules, and its desorptions mostly of weakly bound ones, near 200 K. The 55 free-energy barriers to desorption from metals were 22% off, mostly too high, which passes, but is no better than guessing one value for all (rev-vdW-DF2 was 30% off, mostly too low, and misses). Without Au and Ag r²SCAN+rVV10's error is 32%, which would miss. The 31 on bare oxides and graphite were 18% off, which passes (rev-vdW-DF2 was 29% off, and misses). The 20 prefactors of desorption were 1.5 decades off, mostly too high, which only just passes, but is no better than guessing one value for all. The 16 free-energy barriers to a first reaction on metals were 26% off, mostly too low, which misses (rev-vdW-DF2 was 26% off, mostly too low, and misses). The 14 free-energy barriers to a layer's decomposition on metals were 51% off, mostly too high, which misses, and is no better than guessing one value for all (rev-vdW-DF2 was 50% off, and misses). The worst was four times too high, in a perfect layer that left its fragments no free site, and 3 more layers gave no value. The 10 chances that a precursor reacts at a collision were 4.2 decades off, too high in 8, which misses, and is no better than guessing one value for all (rev-vdW-DF2 was 4.0 decades off, too high in 8, and misses). About half of those references are our estimates from the dose that saturates a face, whereas the calculation is for its best site. The 12 chances that H₂ or CH₄ reacts at a collision with a metal were 1.6 decades off, too high in 12, which passes (rev-vdW-DF2 was 1.0 decades off, too high in 10, and passes). The 43 full layers' densities were 27% off, which misses. On metals the outcome was right for 42 of 43 molecules that react on heating, and 18 of 27 that leave whole, which misses. Another 5 of its slowest cases hadn't ended. No rate was checked for a precursor of Mo, Ru or Hf, on a native oxide, or for any precursor on a layer.", "definitions": "Energies are electronic ones, in eV, with no zero-point term. A binding energy, a top and a reaction energy count from the surface and the molecule apart, and are negative where they lie lower. A reaction's top is its highest saddle, or what stands in for one, and its products may lie higher still. Its barrier is that top above the whole molecule's bound state, as it's given. No barrier was searched between that state and the gas or a path's start, so the desorption barrier is taken as the binding's size. A reaction's values are those of the site where its path was followed, and its product may lie lower at another. A table of the fastest reaction's rates takes each method's own fastest at each temperature. A star marks what is bound to the surface, and ·H a molecule or ligand that has taken up a hydrogen.", "rates": {"about": "Rates are by transition-state theory, from each named method's energies on r²SCAN+rVV10's structures, with a value for each temperature. The spread is the range of the methods' logarithms. rev-vdW-DF2 and optB88-vdW are close kin, so their agreement shows little. Gases are ideal, with their translation, rigid rotation, symmetry number and spin. Calculated vibrations are r²SCAN+rVV10's harmonic ones, of the whole molecule and of the surface's light atoms that it engages. A small imaginary one counts as real, and any under 50 cm⁻¹ is raised to that. Estimated vibrations come from a rule of ours, which turns a gas's rigid motions into soft vibrations and is fitted to calculated ones, so their prefactors are only typical ones. On 919 calculated states, most of them outside that fit, it misses the free energy's thermal part by 12% on average (about 13-fold in a rate at 280 °C), and by far more with bulky ligands, so it's shifted to match a like calculated state where there is one. Every site is taken to cover 0.2 nm², to match the calculated one, to ignore its neighbours and to trap each molecule that strikes it while it's empty. Desorption follows from that by detailed balance. “At once” marks a constant over kT/h, about 10¹³ s⁻¹, where this theory fails and no spread is given. A reaction's rate is how fast an unreacted site is converted for good, if that were its only reaction. A product can fall back until its by-product leaves, or until a further step uses it up, which is assumed to take a second. Only the time that a site spends unreacted is counted, so a rate can exceed that step's. A reaction with no barrier, whose product lies below the bound molecule, is taken straight from the gas, with no wait as that molecule, so its rate is an upper limit. The rate includes the wait for a molecule, so it can't exceed the collisions, and methods that all reach that limit may still differ on the barrier. Tunnelling, other conformers and a weakly bound molecule's free gliding are left out, so the spread isn't the whole error. These are single steps on an ideal face, and not rates of growth.", "celsius": [150, 250, 350], "pressures_Pa": {"precursor": 10}}, "surfaces": {"W(110)": {"is": "bare W(110)", "work_function_eV": {"r²SCAN+rVV10": 4.99}}, "TiO₂": {"is": "amorphous TiO₂ with 4.1 OH per nm²", "note": "This is one patch of 1.5 nm² of one glass, whose sites differ from each other and from other patches'. It has a hollow about 5 Å deep. In r²SCAN+rVV10 its three water molecules gain 1.35, 1.05 and 0.44 eV in turn, so the last is too weakly bound to stay even in moist air, and the second would probably desorb in a hot, dry reactor.", "slab's_band_edges_from_the_vacuum_eV": {"r²SCAN+rVV10": {"highest_filled": -7.82, "lowest_empty": -4.6}, "HSE06-D3(BJ)": {"highest_filled": -8.55, "lowest_empty": -4.15}}}}, "precursor_on_the_clean_surfaces": {"W(110)": {"cell": "1.13 nm², 64 atoms before the gas, 3×3 k-points and 510 eV", "whole_molecule": {"held_by": "4 bonds between its Ti and the face's W and 4 bonds between its Cl and the face's W", "shortest_distances_Å": {"its Ti to the face's W": 2.7, "its Cl to the face's W": 2.5}, "its_most_stretched_bond": "Ti–Cl, by 11%", "bader_charge_of_the_bound_molecule_e": -1.04, "binding_energy_eV": {"r²SCAN+rVV10": -3.78, "rev-vdW-DF2": -3.39, "optB88-vdW": -3.31, "spread": "0.47 eV (12%)"}, "vibrations": "calculated", "desorption": {"log10_prefactor_per_second_at_250_C": 17.4, "log10_rate_constant_per_second": {"r²SCAN+rVV10": [-26.5, -18.1, -12.4], "rev-vdW-DF2": [-21.8, -14.3, -9.3], "optB88-vdW": [-20.9, -13.6, -8.6], "spread": [5.6, 4.5, 3.8]}}}, "fastest_reaction_by_r²SCAN+rVV10_at_250_C": {"equation": "TiCl₄ → TiCl₂* + Cl* + Cl*, in which further bonds part too", "doubts": ["Some of these results are doubtful; see the notes after them."], "sort": "scission of its Ti–Cl bond", "bader_charge_of_the_gas's_atoms_at_its_end_e": -1.31, "reaction_energy_eV": {"r²SCAN+rVV10": -4.19, "rev-vdW-DF2": -3.73, "optB88-vdW": -3.57, "spread": "0.62 eV (15%)"}, "vibrations": "calculated", "notes_on_the_results": {"doubts": ["No barrier was found on the path to its product, so its rate is an upper limit.", "Bonds other than its own changed too, and the energies include that.", "Its reaction energy is that of a lower form of the product, to which no way was calculated."]}}, "log10_rate_of_the_fastest_reaction_per_site_per_second": {"r²SCAN+rVV10": [4.3, 4.2, 4.2], "rev-vdW-DF2": [4.3, 4.2, 4.2], "optB88-vdW": [4.3, 4.2, 4.2], "spread": [0.0, 0.0, 0.0]}}, "TiO₂": {"cell": "1.46 nm², 117 atoms before the gas, 1×1 k-points and 540 eV", "doubts": ["Some of these results are doubtful; see the notes after them."], "whole_molecule": {"held_by": "2 bonds between its Ti and the face's O and 1 bond between its Cl and the face's Ti", "shortest_distances_Å": {"its Ti to the face's O": 2.02, "its Cl to the face's Ti": 2.48}, "its_most_stretched_bond": "Ti–Cl, by 22%", "bader_charge_of_the_bound_molecule_e": -0.09, "binding_energy_eV": {"r²SCAN+rVV10": -1.56, "rev-vdW-DF2": -1.23, "optB88-vdW": -1.43, "HSE06-D3(BJ)": -1.8, "ωB97M-V": -1.59, "spread": "0.57 eV (37%)"}, "vibrations": "calculated", "desorption": {"log10_prefactor_per_second_at_250_C": 17.6, "log10_rate_constant_per_second": {"r²SCAN+rVV10": [0.4, 3.7, 6.0], "rev-vdW-DF2": [4.4, 7.0, 8.7], "optB88-vdW": [2.0, 5.0, 7.0], "HSE06-D3(BJ)": [-2.4, 1.4, 4.0], "ωB97M-V": [0.1, 3.5, 5.7], "spread": [6.8, 5.6, 4.7]}}}, "fastest_reaction_by_r²SCAN+rVV10_at_250_C": {"equation": "O–H* + TiCl₄ → O–TiCl₃* + HCl", "doubts": ["Some of these results are doubtful; see the notes after them."], "sort": "exchange of its Cl with the face's O–H", "lengths_at_its_top_Å": {"O–H, parting": 1.33, "H–Cl, forming": 1.46, "Ti–O, forming": 1.98}, "barrier_eV": {"r²SCAN+rVV10": 0.48, "rev-vdW-DF2": 0.42, "optB88-vdW": 0.43, "HSE06-D3(BJ)": 0.5, "ωB97M-V": 0.6, "spread": "0.18 eV (38%)"}, "top_eV": {"r²SCAN+rVV10": -1.08, "rev-vdW-DF2": -0.8, "optB88-vdW": -1.0, "HSE06-D3(BJ)": -1.3, "ωB97M-V": -0.98, "spread": "0.50 eV (46%)"}, "reaction_energy_with_the_by_product_in_the_gas_eV": {"r²SCAN+rVV10": -0.79, "rev-vdW-DF2": -0.64, "optB88-vdW": -0.76, "HSE06-D3(BJ)": -1.06, "ωB97M-V": -0.86, "spread": "0.42 eV (53%)"}, "desorption_barrier_of_the_by_product_eV": {"r²SCAN+rVV10": 0.48, "rev-vdW-DF2": 0.38, "optB88-vdW": 0.49, "HSE06-D3(BJ)": 0.46, "ωB97M-V": 0.47, "spread": "0.11 eV (23%)"}, "vibrations": "calculated", "log10_prefactor_per_second_at_250_C": 13.1, "notes_on_the_results": {"doubts": ["One of its bonds parts where no saddle was located, so its saddle is that of another stage."]}}, "log10_rate_of_the_fastest_reaction_per_site_per_second": {"r²SCAN+rVV10": [4.3, 4.2, 4.2], "rev-vdW-DF2": [4.3, 4.2, 4.2], "optB88-vdW": [4.3, 4.2, 4.2], "HSE06-D3(BJ)": [4.3, 4.2, 4.2], "ωB97M-V": [4.3, 4.2, 4.2], "spread": [0.0, 0.0, 0.0]}, "other_reactions": [{"equation": "TiCl₄ → TiCl₃* + Cl*", "r²SCAN+rVV10": {"top_eV": -1.08, "reaction_energy_eV": -1.22}, "notes_on_the_results": {"doubts": ["At 250 °C its product mostly falls back."]}}], "notes_on_the_results": {"doubts": ["The bound molecule has a bond far longer than in the gas (Ti–Cl, by 22%), so it's only loosely called whole."]}}}, "comparison": {"about": "These are calculated steps on ideal slabs, and no forecast of whether or where a film grows, even where the methods agree. A rule that we built on such steps called 22 of 50 published cases of selective deposition rightly (44%), where always saying “no selectivity” gets 25. What follows comes from the same states as the rates above. The precursor's uptake is how often an empty site gains it for at least a second. Where the bound molecule stays that long, every collision is assumed to count, less any that a calculated saddle before that state turns back. Otherwise it's the collisions times the chance of its likeliest reaction that leaves its central atom there. It has a range where a product can fall back or carry that atom off, or where the whole molecule, if it ignored its neighbours, would fill most sites but leaves within a second, as the further step that uses that state up takes a second or no time. Where r²SCAN+rVV10 has a by-product leave within that second, its calculated exit is the further step, and gives no range.", "log10_of_the_precursor's_uptake_on_W(110)_over_that_on_TiO₂": {"r²SCAN+rVV10": [0.0, 0.0, 0.0], "rev-vdW-DF2": [0.0, 0.0, 0.0], "optB88-vdW": [0.0, 0.0, 0.0], "spread": [0.0, 0.0, 0.0]}, "at_250_C": "By r²SCAN+rVV10, on W(110) the precursor binds by 3.8 eV and stays, and is assumed to be taken up at every collision, which is an upper limit, as any barrier on its way in is left out. On TiO₂ the precursor is taken up by reacting (O–H* + TiCl₄ → O–TiCl₃* + HCl), at about 10^4 s⁻¹. On TiO₂ part of that reaction's way has no calculated top, so the rate may be too high. Its calculated uptake is within tenfold on the two by all 3 methods. It's over 1 s⁻¹ on both by all 3 methods."}, "run_times": {"about": "Measured hours of all the calculations that this pair draws on, most of which other records share. A card is a GPU.", "programs": ["dft", "dft", "PET-MAD-S 1.6.0", "simple-dftd3 1.7"], "r²SCAN+rVV10": {"core_hours": 176.34}, "rev-vdW-DF2": {"core_hours": 17.42}, "optB88-vdW": {"core_hours": 11.68}, "HSE06-D3(BJ)": {"core_hours": 13.19, "card_hours": 0.03}, "ωB97M-V": {"core_hours": 105.68, "card_hours": 0.06}, "searches, and other runs": {"core_hours": 101.13, "card_hours": 0.06}}}